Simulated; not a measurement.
{"formula": "CdIn4As4S", "space_group": "R3m", "property": "surface energy and band edges", "of": {"face": "(1 0 -1 1)", "terminations": ["half a plane of In, with As at 0.19 Å, In at 0.75 Å and S at 0.92 Å beneath it as cut", "half a plane of In, with As at 0.55 Å, In at 0.73 Å, As at 1.29 Å and Cd at 1.48 Å beneath it as cut"]}, "method": {"name": "r²SCAN+rVV10 on a slab", "program": "dft"}, "notes": ["The cut leaves half of one plane on each side, and a face that ends in a whole plane can have very different values.", "The cut breaks 8.0 In–As (2.61 to 2.65 Å) and 1.3 Cd–S (2.62 Å) bonds per nm², for the two new faces together.", "The slab's two sides differ, so its energy and stress are their means, and any pair of numbers is in the order of the terminations.", "The slab is bare and stoichiometric. A learned potential (PET-OMat) chose its cut."], "caution": "Some of these results are doubtful; see the notes after them.", "values": {"mean_surface_energy_J_per_m2": null, "ionisation_energy_eV": null, "electron_affinity_eV": null}, "structure": {"cell": {"a": 4.275, "c": 52.262}, "sites": [["Cd", "3a", 0, 0, 0], ["In", "3a", 0, 0, 0.1996], ["In", "3a", 0, 0, 0.3983], ["In", "3a", 0, 0, 0.6003], ["In", "3a", 0, 0, 0.7988], ["As", "3a", 0, 0, 0.1489], ["As", "3a", 0, 0, 0.5496], ["As", "3a", 0, 0, 0.7481], ["As", "3a", 0, 0, 0.9504], ["S", "3a", 0, 0, 0.3504]], "relaxed_in": "r²SCAN+rVV10", "starting_structure": "a calculated one from the Materials Project", "slab": {"atoms": 100, "thickness_A": 18.5, "surface_cell": {"a": 8.55, "b": 17.59, "gamma": 97.0}}}, "ground_state": {"method": "r²SCAN+rVV10", "program": "dft", "energy_above_hull_meV_per_atom": 13, "magnetic_order": "none"}, "notes_on_the_results": {"notes": ["As cut, the slab seems to have an electric field inside, from a polar cut or from charge that passes between its sides, and it wasn't relaxed. Another termination of this face needn't have one. Such a field tilts a slab's levels, and makes its energy depend on its thickness. So its figures are unreliable, and none is given as a value.", "The remaining notes are on the crystal's structure and ground state.", "In r²SCAN+rVV10, a gap as narrow as this crystal's is often half the real one, or less."], "on_the_method": {"known_error": "None applies, since it gives no value."}}, "run_times": {"this_property": ["The learned potential PET-OMat, first guess at the structure, which DFT may not use (10 atoms): 10 s on 4 vCPUs (AMD EPYC).", "The learned potential PET-OMat, screening and relaxations of candidate slabs, 4 runs (at most 128 atoms): from 32 s (1 face) to 3.7 min (14 faces) on 16 vCPUs (Intel Xeon), summing to 6.8 min.", "r²SCAN+rVV10 relaxation in a fixed cell, 4 runs (6 k-points, cell with vacuum): from 83 s (50 atoms, 4 steps) to 3.4 min (80 atoms, 6 steps) on 16 vCPUs (AMD EPYC), summing to 8.9 min.", "r²SCAN+rVV10 single point, 24 runs: from 19 s (10 atoms, 112 k-points) to 11 min (100 atoms, 28 k-points, cell with vacuum) on 16 vCPUs (AMD EPYC), summing to 89 min.", "r²SCAN+rVV10 single point (10 atoms, 128 k-points): 36 s on 4 vCPUs (AMD EPYC).", "r²SCAN+rVV10 single point with band energies, 2 runs (80 atoms, cell with vacuum): 4.7 min (7 k-points, bands at 15 k-points) and 5.5 min (8 k-points, bands at 17 k-points) on 16 vCPUs (AMD EPYC).", "r²SCAN+rVV10 single point with band energies, 2 runs (10 atoms, bands at 1 k-point): 11 s (64 k-points) and 13 s (100 k-points) on 4 vCPUs (AMD EPYC).", "HSE06 single point (10 atoms, 64 k-points): 31 s on 16 vCPUs (AMD EPYC).", "HSE06 single point with band energies (10 atoms, 64 k-points, bands at 3 k-points): 47 s on 16 vCPUs (AMD EPYC).", "HSE06 single point (50 atoms, 3 k-points, cell with vacuum): 27 min on 16 vCPUs (AMD EPYC).", "HSE06 single point (50 atoms, 4 k-points, cell with vacuum): 35 min on 32 vCPUs (AMD EPYC).", "Together these used 57 vCPU-hours.", "These runs were for 8 cuts of its faces together."]}}